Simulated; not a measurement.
{"formula": "C16H19NO2", "space_group": "C2", "property": "electric field gradients and quadrupole couplings", "method": {"name": "r²SCAN+rVV10", "program": "dft", "known_error": "In our tests on 74 crystals, 83 quadrupole couplings of various elements lay typically 10% from the measured ones, and within 25% four times in five, though small ones can be far off."}, "notes": ["The gradients are for atoms at rest. Vzz is the tensor's principal value of largest size. A coupling is the size of eQVzz/h, for the isotope's tabulated quadrupole moment Q (Stone, IAEA, INDC(NDS)-0833, 2021). A site's number counts its element's sites in the structure's order.", "Our tests had no ²H, and no ¹⁴N in a molecule. Where water or a CH₃, NH₃ or NH₄ group turns, a measured coupling is an average, and can be far smaller.", "The remaining notes are on the crystal's structure and ground state.", "In a crystal of molecules, the gap in r²SCAN+rVV10 was typically 35 to 45% narrower than by G₀W₀ in our tests."], "values": {"sites": {"C1": {"Vzz_1e21_V_per_m2": 3.01, "asymmetry": 0.16}, "C2": {"Vzz_1e21_V_per_m2": 2.77, "asymmetry": 0.2}, "C3": {"Vzz_1e21_V_per_m2": 2.94, "asymmetry": 0.15}, "C4": {"Vzz_1e21_V_per_m2": 2.96, "asymmetry": 0.18}, "C5": {"Vzz_1e21_V_per_m2": 2.98, "asymmetry": 0.13}, "C6": {"Vzz_1e21_V_per_m2": 2.99, "asymmetry": 0.15}, "C7": {"Vzz_1e21_V_per_m2": 2.99, "asymmetry": 0.14}, "C8": {"Vzz_1e21_V_per_m2": 2.92, "asymmetry": 0.11}, "C9": {"Vzz_1e21_V_per_m2": 3.04, "asymmetry": 0.13}, "C10": {"Vzz_1e21_V_per_m2": 2.81, "asymmetry": 0.11}, "C11": {"Vzz_1e21_V_per_m2": 2.31, "asymmetry": 0.65}, "C12": {"Vzz_1e21_V_per_m2": 2.76, "asymmetry": 0.45}, "C13": {"Vzz_1e21_V_per_m2": 3.39, "asymmetry": 0.29}, "C14": {"Vzz_1e21_V_per_m2": -0.71, "asymmetry": 0.38}, "C15": {"Vzz_1e21_V_per_m2": 4.04, "asymmetry": 0.36}, "C16": {"Vzz_1e21_V_per_m2": 0.96, "asymmetry": 0.61}, "H1": {"Vzz_1e21_V_per_m2": 2.89, "asymmetry": 0.06, "isotope": "2H", "quadrupole_coupling_size_MHz": 0.2, "highest_NQR_line_MHz": 0.153}, "H2": {"Vzz_1e21_V_per_m2": 2.91, "asymmetry": 0.06, "isotope": "2H", "quadrupole_coupling_size_MHz": 0.201, "highest_NQR_line_MHz": 0.154}, "H3": {"Vzz_1e21_V_per_m2": 2.9, "asymmetry": 0.06, "isotope": "2H", "quadrupole_coupling_size_MHz": 0.2, "highest_NQR_line_MHz": 0.153}, "H4": {"Vzz_1e21_V_per_m2": 2.9, "asymmetry": 0.06, "isotope": "2H", "quadrupole_coupling_size_MHz": 0.201, "highest_NQR_line_MHz": 0.153}, "H5": {"Vzz_1e21_V_per_m2": 2.89, "asymmetry": 0.06, "isotope": "2H", "quadrupole_coupling_size_MHz": 0.2, "highest_NQR_line_MHz": 0.153}, "H6": {"Vzz_1e21_V_per_m2": 2.88, "asymmetry": 0.06, "isotope": "2H", "quadrupole_coupling_size_MHz": 0.199, "highest_NQR_line_MHz": 0.152}, "H7": {"Vzz_1e21_V_per_m2": 2.82, "asymmetry": 0.07, "isotope": "2H", "quadrupole_coupling_size_MHz": 0.195, "highest_NQR_line_MHz": 0.149}, "H8": {"Vzz_1e21_V_per_m2": 2.8, "asymmetry": 0.07, "isotope": "2H", "quadrupole_coupling_size_MHz": 0.193, "highest_NQR_line_MHz": 0.148}, "H9": {"Vzz_1e21_V_per_m2": 2.86, "asymmetry": 0.06, "isotope": "2H", "quadrupole_coupling_size_MHz": 0.197, "highest_NQR_line_MHz": 0.151}, "H10": {"Vzz_1e21_V_per_m2": 2.93, "asymmetry": 0.06, "isotope": "2H", "quadrupole_coupling_size_MHz": 0.202, "highest_NQR_line_MHz": 0.155}, "H11": {"Vzz_1e21_V_per_m2": 2.7, "asymmetry": 0.06, "isotope": "2H", "quadrupole_coupling_size_MHz": 0.187, "highest_NQR_line_MHz": 0.143}, "H12": {"Vzz_1e21_V_per_m2": 2.68, "asymmetry": 0.05, "isotope": "2H", "quadrupole_coupling_size_MHz": 0.185, "highest_NQR_line_MHz": 0.141}, "H13": {"Vzz_1e21_V_per_m2": 2.67, "asymmetry": 0.01, "isotope": "2H", "quadrupole_coupling_size_MHz": 0.185, "highest_NQR_line_MHz": 0.139}, "H14": {"Vzz_1e21_V_per_m2": 2.42, "asymmetry": 0.02, "isotope": "2H", "quadrupole_coupling_size_MHz": 0.167, "highest_NQR_line_MHz": 0.126}, "H15": {"Vzz_1e21_V_per_m2": 2.85, "asymmetry": 0.03, "isotope": "2H", "quadrupole_coupling_size_MHz": 0.197, "highest_NQR_line_MHz": 0.149}, "H16": {"Vzz_1e21_V_per_m2": 1.66, "asymmetry": 0.06, "isotope": "2H", "quadrupole_coupling_size_MHz": 0.115, "highest_NQR_line_MHz": 0.088}, "H17": {"Vzz_1e21_V_per_m2": 2.85, "asymmetry": 0.02, "isotope": "2H", "quadrupole_coupling_size_MHz": 0.197, "highest_NQR_line_MHz": 0.149}, "H18": {"Vzz_1e21_V_per_m2": 2.54, "asymmetry": 0.04, "isotope": "2H", "quadrupole_coupling_size_MHz": 0.176, "highest_NQR_line_MHz": 0.134}, "H19": {"Vzz_1e21_V_per_m2": 2.77, "asymmetry": 0.03, "isotope": "2H", "quadrupole_coupling_size_MHz": 0.191, "highest_NQR_line_MHz": 0.145}, "O1": {"Vzz_1e21_V_per_m2": -11.9, "asymmetry": 0.53, "isotope": "17O", "quadrupole_coupling_size_MHz": 7.37, "highest_NQR_line_MHz": 2.11}, "O2": {"Vzz_1e21_V_per_m2": -13.1, "asymmetry": 0.59, "isotope": "17O", "quadrupole_coupling_size_MHz": 8.08, "highest_NQR_line_MHz": 2.29}, "N": {"Vzz_1e21_V_per_m2": 3.23, "asymmetry": 0.56, "Vzz_axis": "towards a neighbouring C", "isotope": "14N", "quadrupole_coupling_size_MHz": 1.6, "highest_NQR_line_MHz": 1.42}}}, "structure": {"cell": {"a": 30.512, "b": 5.773, "c": 7.633, "beta": 97.59}, "sites": [["C", "4c", 0.0392, 0, 0.3484], ["C", "4c", 0.0448, 0.4383, 0.8638], ["C", "4c", 0.0584, 0.1787, 0.4543], ["C", "4c", 0.0629, 0.2488, 0.9599], ["C", "4c", 0.064, 0.8045, 0.3196], ["C", "4c", 0.0719, 0.6229, 0.8309], ["C", "4c", 0.1021, 0.1624, 0.5316], ["C", "4c", 0.1079, 0.2419, 0.0215], ["C", "4c", 0.1076, 0.7873, 0.3981], ["C", "4c", 0.1167, 0.617, 0.8939], ["C", "4c", 0.127, 0.9664, 0.5039], ["C", "4c", 0.1354, 0.4256, 0.9883], ["C", "4c", 0.1743, 0.9473, 0.5867], ["C", "4c", 0.1843, 0.4148, 0.0542], ["C", "4c", 0.1955, 0.5824, 0.2095], ["C", "4c", 0.2132, 0.4777, 0.912], ["H", "4c", 0.005, 0.0136, 0.2892], ["H", "4c", 0.0098, 0.4411, 0.8149], ["H", "4c", 0.0393, 0.3312, 0.4784], ["H", "4c", 0.0421, 0.104, 0.9869], ["H", "4c", 0.0497, 0.6653, 0.2352], ["H", "4c", 0.0585, 0.7713, 0.7547], ["H", "4c", 0.1166, 0.3012, 0.6163], ["H", "4c", 0.1218, 0.0918, 0.0947], ["H", "4c", 0.1266, 0.6333, 0.3782], ["H", "4c", 0.1374, 0.7634, 0.8709], ["H", "4c", 0.1796, 0.0383, 0.7132], ["H", "4c", 0.1835, 0.7661, 0.6078], ["H", "4c", 0.192, 0.239, 0.1016], ["H", "4c", 0.1994, 0.2163, 0.434], ["H", "4c", 0.2046, 0.3738, 0.7927], ["H", "4c", 0.2022, 0.9442, 0.3513], ["H", "4c", 0.2089, 0.6598, 0.8768], ["H", "4c", 0.2378, 0.0338, 0.531], ["H", "4c", 0.2481, 0.4486, 0.9585], ["O", "4c", 0.1926, 0.7944, 0.1755], ["O", "4c", 0.2071, 0.4999, 0.3632], ["N", "4c", 0.2053, 0.0441, 0.4701]], "relaxed_in": "r²SCAN+rVV10", "starting_structure": "a measured one from the Crystallography Open Database"}, "ground_state": {"method": "r²SCAN+rVV10", "program": "dft", "energy_above_hull_meV_per_atom": 123, "magnetic_order": "none"}, "notes_on_the_results": {"notes": ["By Löwdin's projections, N's p orbital along the axis of Vzz holds 1.25 electrons, and the two across it 1.43 each on average. These counts move charge from anions to cations, so they compare only between sites with like neighbours, and to about 0.03 electron. In our tests an imbalance of under 0.2 electron followed the gradient poorly.", "The remaining notes are on the crystal's structure and ground state.", "Its volume ends 5% smaller than in the measured structure from which it began. The calculation leaves out thermal and zero-point expansion."]}, "run_times": {"this_property": ["r²SCAN+rVV10 single point with electric field gradients (76 atoms, 64 k-points): 20 s on 16 vCPUs (AMD EPYC).", "r²SCAN+rVV10 single point (76 atoms, 64 k-points): 53 s on 16 vCPUs (Intel Xeon).", "Together these used 19 vCPU-minutes."]}}